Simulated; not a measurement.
{"formula": "C7H9NO2S", "space_group": "P1", "property": "band gap", "method": {"name": "HSE06, without phonons or spin–orbit coupling, but for the values that name the coupling", "program": "dft", "known_error": "In our tests on crystals of molecules or rare-gas atoms, HSE06's gap was 2 to 4.6 eV narrower than our G₀W₀'s and 3.8 narrower than one measured band gap, though 0.3 above one edge of absorption."}, "notes": ["HSE06's band edges were sought on its k-mesh, at points where the ground state's bands lie at or near their edges, and where its own levels pointed to a narrower gap. So a place that symmetry doesn't fix is usually taken from those bands, and is only rough.", "Coordinates of k are in the reciprocal axes of the conventional cell."], "structure": {"cell": {"a": 4.992, "b": 8.16, "c": 9.66, "alpha": 102.98, "beta": 101.73, "gamma": 90.09}, "sites": [["C", "1a", 0, 0, 0], ["C", "1a", 0.0218, 0.0098, 0.1474], ["C", "1a", 0.0961, 0.4789, 0.9228], ["C", "1a", 0.1235, 0.4996, 0.0715], ["C", "1a", 0.2799, 0.3811, 0.8535], ["C", "1a", 0.3323, 0.4252, 0.1528], ["C", "1a", 0.3607, 0.452, 0.3137], ["C", "1a", 0.4893, 0.3055, 0.9315], ["C", "1a", 0.5138, 0.3281, 0.0806], ["C", "1a", 0.5967, 0.8133, 0.9467], ["C", "1a", 0.6213, 0.8253, 0.0941], ["C", "1a", 0.7885, 0.9007, 0.9004], ["C", "1a", 0.8343, 0.9222, 0.1967], ["C", "1a", 0.8579, 0.9304, 0.355], ["H", "1a", 0.0262, 0.0161, 0.4216], ["H", "1a", -0.0212, 0.5746, 0.1252], ["H", "1a", 0.1455, 0.069, 0.9626], ["H", "1a", 0.1873, 0.087, 0.2254], ["H", "1a", 0.1623, 0.4411, 0.3429], ["H", "1a", 0.3612, 0.7541, 0.6274], ["H", "1a", 0.3652, 0.9685, 0.6395], ["H", "1a", 0.4299, 0.7375, 0.869], ["H", "1a", 0.4944, 0.3621, 0.3575], ["H", "1a", 0.4484, 0.5784, 0.3698], ["H", "1a", 0.471, 0.7584, 0.1305], ["H", "1a", 0.6317, 0.2302, 0.8764], ["H", "1a", 0.6762, 0.268, 0.1412], ["H", "1a", 0.6691, 0.9716, 0.3902], ["H", "1a", 0.8301, 0.2562, 0.5998], ["H", "1a", 0.8547, 0.4668, 0.6052], ["H", "1a", 0.8921, 0.8061, 0.3788], ["H", "1a", 0.9325, 0.5376, 0.8618], ["O", "1a", 0.3773, 0.2046, 0.6106], ["O", "1a", 0.3874, 0.5128, 0.6482], ["O", "1a", 0.9052, 0.722, 0.6638], ["O", "1a", 0.9037, 0.0315, 0.6977], ["N", "1a", 0.4671, 0.86, 0.6252], ["N", "1a", 0.9424, 0.3533, 0.5855], ["S", "1a", 0.261, 0.3615, 0.6659], ["S", "1a", 0.7803, 0.8784, 0.7131]], "relaxed_in": "r²SCAN+rVV10", "starting_structure": "a measured one from the Crystallography Open Database"}, "values": {"band_gap_eV": 5.1, "gap_type": "indirect, but nearly direct", "valence_top_at": "zone-boundary point k = (0.5, 0, −0.5)", "conduction_bottom_at": "near k = (0.44, 0, −0.52)", "least_direct_gap_eV": 5.11, "least_direct_gap_at": "zone-boundary point k = (0.5, 0, −0.5)", "band_gap_with_spin_orbit_eV": 5.1}, "ground_state": {"method": "r²SCAN+rVV10", "program": "dft", "energy_above_hull_meV_per_atom": 191, "band_gap_eV": 4.3, "magnetic_order": "none"}, "notes_on_the_results": {"notes": ["At their nearest, the two edges' k-points lie 0.08 Å⁻¹ apart.", "Spin–orbit coupling doesn't change the gap in r²SCAN on this structure, and so is taken not to change HSE06's.", "The remaining notes are on the crystal's structure and ground state.", "Its volume ends 8% smaller than in the measured structure from which it began. The calculation leaves out thermal and zero-point expansion."]}, "run_times": {"this_property": ["HSE06 single point with band energies (40 atoms, 16 k-points, bands at 7 k-points): 27 s on 16 vCPUs (AMD EPYC).", "r²SCAN single point, 2 runs (40 atoms): 9 s (30 k-points) and 19 s (112 k-points) on 16 vCPUs (AMD EPYC).", "r²SCAN single point with band energies, 3 runs (40 atoms, 30 k-points): from 11 s (bands at 15 k-points) to 28 s (bands at 108 k-points) on 16 vCPUs (AMD EPYC), summing to 55 s.", "r²SCAN+SOC single point with band energies (40 atoms, 30 k-points, with a search for the band edges over many further k-points): 55 s on 16 vCPUs (AMD EPYC).", "Together these used 44 vCPU-minutes.", "Of these, the runs added for a study of the band edges with spin–orbit coupling (methods run: r²SCAN, r²SCAN+SOC) used 37 vCPU-minutes.", "A calculation may also rest on runs that weren't added for it."]}}